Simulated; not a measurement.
{"formula": "LiBaEuO3", "space_group": "Cmcm", "property": "refractive index and optical absorption", "method": {"name": "r²SCAN by independent particles, moved to HSE06's gap, without excitons, local fields, phonons or spin–orbit coupling", "program": "dft", "known_error": "We have no test on magnets, and in our tests on 54 other crystals with direct gaps over 1.2 eV, it missed the refractive index measured below the gap by 3% on average."}, "notes": ["Spin–orbit coupling, which is left out, splits a partly filled f shell, and may change the gap and this spectrum markedly.", "The onsets share the error of HSE06's gap. We have no test on trivalent europium, whose empty 4f level may set the gap, and in our tests on three chalcogenides of divalent europium, whose gaps start from 4f levels, HSE06 was 1 to 1.5 eV narrower than the measured gap.", "Coordinates of k are in the reciprocal axes of the conventional cell.", "The remaining notes are on the crystal's structure and ground state.", "r²SCAN puts Eu's filled 4f levels too high, which narrows the gap of a compound of divalent Eu or closes it, and its volume can be 5% too small. It also binds trivalent Eu too weakly, by about 0.6 eV for each Eu atom beyond its usual error, in our test against measurement.", "Beside the open 4f shell of trivalent Ce, Eu or Yb, the gap in r²SCAN usually opens at the 4f levels, and was 4 to 8 times too narrow in our tests on five oxides.", "r²SCAN can choose the wrong magnetic order, or give one to a crystal that really has none."], "caution": "Some of these results are doubtful; see the notes after them.", "structure": {"cell": {"a": 3.552, "b": 11.474, "c": 8.964}, "sites": [["Li", "4c", 0, 0.4708, 0.25], ["Ba", "4c", 0, 0.744, 0.25], ["Eu", "4a", 0, 0, 0], ["O", "4c", 0, 0.0593, 0.25], ["O", "8f", 0, 0.3801, 0.0737]], "relaxed_in": "r²SCAN", "starting_structure": "a guess, made by putting other elements into another crystal's structure, and relaxing or resizing it with learned potentials"}, "values": {"refractive_index_at_long_wavelengths": 1.86, "electronic_permittivity": 3.47, "refractive_index_at_589_nm": 1.9, "refractive_index_at_589_nm_by_polarisation": {"along a": 1.95, "along b": 1.87, "along c": 1.88}, "birefringence_at_long_wavelengths": 0.071, "birefringence_at_589_nm": 0.083, "abbe_number": 32, "onset_of_direct_absorption_at_1_per_μm_eV": 3.67, "onset_above_band_gap_eV": 0.33, "onset_of_direct_absorption_at_10_per_μm_eV": 3.82, "direct_absorption_at_589_nm_per_μm": 0, "efficiency_of_an_ideal_solar_cell_0.5_μm_thick_by_direct_absorption_percent": 0.6}, "ground_state": {"method": "r²SCAN", "program": "dft", "energy_above_hull_meV_per_atom": 0, "magnetic_order": "ferromagnetic", "kind_of_order_is_decided_in_this_method": false}, "notes_on_the_results": {"notes": ["Every transition is moved up by 3.04 eV, which makes the least direct gap 3.60 eV, as in HSE06. The band gap in HSE06 is 3.34 eV, and without phonons nothing is absorbed between the two.", "The transition across r²SCAN's least direct gap, at the zone-boundary point k = (0, 1, 0), is forbidden or nearly so: its Kane energy 2|p|²/m is under 0.01 eV. No transition at that point up to 3.0 eV higher has a mean Kane energy of 1 eV.", "Some polarisation reaches 1 per μm at 3.66 eV, and at 3.76 eV all of them do, a spread of 0.11 eV. By axis, it is first reached at 3.66 eV along a, 3.76 eV along b and 3.67 eV along c.", "Up to 11 eV, the mean ε₂, smoothed by 0.1 eV, has peaks of 1.0 at 3.9 eV, 0.65 at 4.6 eV and 1.2 at 6.5 eV.", "The shift exceeds the gap that it corrects, so the strength of the absorption near the edge is uncertain. Where that absorption is strong, the index is uncertain too, even at long wavelengths. In a magnet one shift for all transitions is crude, and those within an ion's own shell, which colour many such crystals, are missing. r²SCAN misplaces the f levels of Eu, so the transitions from or to them are unreliable.", "The remaining notes are on the crystal's structure and ground state.", "Its Eu has a moment of about 6 μB, which marks it as trivalent, or nearly so. The real trivalent ion has no moment in its ground state, since its orbital moment, which is left out here, cancels its spin. r²SCAN also puts its one empty majority-spin 4f level at or just above the Fermi level, which closes any real gap or makes it far too narrow.", "The magnetic order is undecided, since the lowest states are too close to rank with confidence."]}, "run_times": {"this_property": ["HSE06 single point with band energies (12 atoms, 48 k-points, bands at 4 k-points, spin-polarised): 54 s on 16 vCPUs (Intel Xeon).", "r²SCAN single point with independent-particle optics (12 atoms, 320 k-points, 160-point k-mesh for the optics, 127 bands, k·p interpolation between the k-points, spin-polarised): 80 s on 16 vCPUs (Intel Xeon).", "r²SCAN single point with independent-particle optics (12 atoms, 320 k-points, 1 k-point for the optics, 51 empty bands, spin-polarised): 31 s on 16 vCPUs (AMD EPYC).", "Together these used 44 vCPU-minutes."]}}